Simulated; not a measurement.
{"formula": "C16H19NO3S", "space_group": "P1", "property": "spin–orbit splittings at the band edges", "method": {"name": "r²SCAN with spin–orbit coupling", "program": "dft", "known_error": "In our tests on 11 semiconductors with no atom heavier than tellurium, r²SCAN's split-off energies were typically 5% under the measured ones (in Carrier and Wei, arXiv:cond-mat/0403409), while its gaps are usually too narrow, and its spin splittings have had only one test against measurement (Sakano et al., arXiv:1205.3005)."}, "notes": ["The bands, and so the gap, were made self-consistent with spin–orbit coupling, with no atom moved.", "Coordinates of k are in the reciprocal axes of the conventional cell.", "The remaining notes are on the crystal's structure and ground state.", "In a crystal of molecules, the gap in r²SCAN+rVV10 was typically 35 to 45% narrower than by G₀W₀ in our tests."], "values": {"r²SCAN_gap_without_the_coupling_eV": 2.71, "r²SCAN_gap_with_the_coupling_eV": 2.71, "valence_top_at": "near k = (−0.33, 0.33, 0.17)", "conduction_bottom_at": "zone-boundary point k = (0, 0.5, −0.5)", "valence_spin_splitting_meV": 0, "conduction_spin_splitting_meV": 0, "conduction_spin_splitting_coefficient_α_eV_Å": "under 0.05"}, "structure": {"cell": {"a": 7.362, "b": 7.896, "c": 12.734, "alpha": 99.73, "beta": 89.33, "gamma": 98.78}, "sites": [["C", "1a", 0, 0, 0], ["C", "1a", -0.0014, 0.1458, 0.1931], ["C", "1a", -0.0038, 0.4393, 0.46], ["C", "1a", 0.0211, 0.3009, 0.2767], ["C", "1a", 0.0282, 0.1682, 0.0785], ["C", "1a", 0.0398, 0.6013, 0.4301], ["C", "1a", 0.071, 0.4667, 0.2494], ["C", "1a", 0.0859, 0.5993, 0.7501], ["C", "1a", 0.0793, 0.6164, 0.3246], ["C", "1a", 0.1226, 0.7793, 0.8199], ["C", "1a", 0.1391, 0.8816, 0.015], ["C", "1a", 0.1622, 0.482, 0.8176], ["C", "1a", 0.1595, 0.5781, 0.931], ["C", "1a", 0.4305, 0.1274, 0.3627], ["C", "1a", 0.4825, -0.0141, 0.5434], ["C", "1a", 0.4893, 0.8371, 0.4668], ["C", "1a", 0.5128, 0.9746, 0.6521], ["C", "1a", 0.5202, 0.1295, 0.7356], ["C", "1a", 0.5215, 0.6824, 0.4953], ["C", "1a", 0.5432, 0.8154, 0.6784], ["C", "1a", 0.5472, 0.6694, 0.6016], ["C", "1a", 0.5462, 0.7908, 0.1271], ["C", "1a", 0.5532, 0.2727, 0.9306], ["C", "1a", 0.5622, 0.3487, 0.1192], ["C", "1a", 0.5746, 0.7104, 0.0126], ["C", "1a", 0.5843, 0.1206, 0.8462], ["C", "1a", 0.6199, 0.6734, 0.1959], ["C", "1a", 0.6811, 0.5234, 0.1166], ["C", "1a", 0.6779, 0.4417, 0.9199], ["C", "1a", 0.9317, 0.138, 0.5674], ["C", "1a", 0.9822, 0.8989, 0.8146], ["C", "1a", 0.9865, 0.2858, 0.3852], ["H", "1a", 0.0673, 0.2009, 0.5986], ["H", "1a", 0.0443, 0.7171, 0.4902], ["H", "1a", 0.0865, 0.3504, 0.8108], ["H", "1a", 0.1027, 0.4783, 0.1674], ["H", "1a", 0.1123, 0.7434, 0.3013], ["H", "1a", 0.1131, 0.8296, 0.0886], ["H", "1a", 0.1525, 0.5991, 0.6732], ["H", "1a", 0.1645, 0.2402, 0.0683], ["H", "1a", 0.2589, 0.8478, 0.8043], ["H", "1a", 0.2788, 0.9557, 0.0177], ["H", "1a", 0.3052, 0.4691, 0.7986], ["H", "1a", 0.3131, 0.0278, 0.3356], ["H", "1a", 0.3995, 0.7943, 0.1373], ["H", "1a", 0.409, 0.2942, 0.9301], ["H", "1a", 0.4172, 0.3678, 0.1211], ["H", "1a", 0.407, 0.2477, 0.3374], ["H", "1a", 0.47, 0.8417, 0.3835], ["H", "1a", 0.5202, 0.0016, 0.8731], ["H", "1a", 0.5127, 0.6208, 0.2468], ["H", "1a", 0.5257, 0.5702, 0.4334], ["H", "1a", 0.5587, 0.0901, 0.3292], ["H", "1a", 0.5619, 0.8051, 0.7612], ["H", "1a", 0.5676, 0.547, 0.6239], ["H", "1a", 0.5946, 0.2974, 0.1901], ["H", "1a", 0.6174, 0.9247, 0.1416], ["H", "1a", 0.6412, 0.4909, 0.8493], ["H", "1a", 0.7318, 0.1112, 0.8437], ["H", "1a", 0.7344, 0.7436, 0.2467], ["H", "1a", 0.8206, 0.417, 0.9146], ["H", "1a", 0.8254, 0.512, 0.1281], ["H", "1a", 0.8253, 0.2164, 0.5952], ["H", "1a", 0.8438, 0.8289, 0.8247], ["H", "1a", 0.8604, 0.9303, 0.0058], ["H", "1a", 0.8972, 0.0125, 0.5935], ["H", "1a", 0.9323, 0.2508, 0.0577], ["H", "1a", 0.9376, 0.5603, 0.7367], ["H", "1a", 0.9884, 0.9466, 0.7388], ["H", "1a", 0.9675, 0.4328, 0.5425], ["O", "1a", 0.0191, 0.0481, 0.896], ["O", "1a", 0.188, 0.5229, 0.0129], ["O", "1a", 0.4816, 0.2656, 0.7136], ["O", "1a", 0.5311, 0.762, 0.932], ["O", "1a", 0.5929, 0.2221, 0.0302], ["O", "1a", 0.9503, 1.0009, 0.2165], ["N", "1a", 0.1224, 0.7391, 0.927], ["N", "1a", 0.6588, 0.5702, 0.0126], ["S", "1a", 0.4445, 0.182, 0.5062], ["S", "1a", 0.9327, 0.0815, 0.424]], "relaxed_in": "r²SCAN+rVV10", "starting_structure": "a measured one from the Crystallography Open Database"}, "ground_state": {"method": "r²SCAN+rVV10", "program": "dft", "energy_above_hull_meV_per_atom": 169, "magnetic_order": "none"}, "notes_on_the_results": {"notes": ["Without the coupling, neither edge is a threefold level that lies clear of the other bands, so no split-off energy is given.", "Spins at the valence edge: the band's two branches lie within 1 meV of each other. The edge lies 0.192 Å⁻¹ from the zone-boundary point k = (0.5, −0.5, 0), where time reversal makes them meet, and 3.6 meV higher than the band there. That is more than the splitting, so the edge has been moved by something else, and no linear coefficient describes it.", "Spins at the conduction edge: the band's two branches lie within 1 meV of each other. Near the zone-boundary point k = (0, 0.5, −0.5) they have no splitting that is linear in k, or one with a coefficient under 0.05 eV Å.", "The remaining notes are on the crystal's structure and ground state.", "Its volume ends 6% smaller than in the measured structure from which it began. The calculation leaves out thermal and zero-point expansion."]}, "run_times": {"this_property": ["r²SCAN single point, 2 runs (80 atoms): 21 s (18 k-points) and 71 s (60 k-points) on 16 vCPUs (Intel Xeon).", "r²SCAN single point with band energies, 3 runs (80 atoms, 18 k-points): from 38 s (bands at 15 k-points) to 1.7 min (bands at 96 k-points) on 16 vCPUs (Intel Xeon), summing to 3.4 min.", "r²SCAN+SOC single point with band energies (80 atoms, 18 k-points, with a search for the band edges over many further k-points): 6.2 min on 16 vCPUs (Intel Xeon).", "Together these used 3.0 vCPU-hours."]}}